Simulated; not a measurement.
{"formula": "La2Cu7Al3", "space_group": "P2/m", "property": "orbital make-up of the electronic states", "method": {"name": "r²SCAN, with Löwdin's projections of the states", "program": "our DFT code", "known_error": "In our tests on 61 crystals, our DFT code and VASP agreed within 0.05 eV on a centre and 1 point on a share nine times in ten, but another choice of orbitals often changes a share by 10 to 60% of itself, and typically moves a centre by 0.1 eV, or by 0.3 for an early metal's d and 0.7 for a metal's p."}, "notes": ["Our DFT code projects the states on free atoms' orbitals, made orthogonal by Löwdin's method, and our own script averages over energy, so counts and shares are approximate.", "A shell's centre is the mean energy of the middle 80% of its filled states, over all its element's atoms, and its marks are the means around their 10% and 90% points. Its count includes its share of the bonds, so a formally empty shell has one too.", "Energies are from the Fermi level, and states are counted down to −12 eV, or −17 for La 5d and Al 3p. A shell may have gaps between its marks, so its centre is a mean and needn't be a level. Weight in a distant band can pull a mark far out, and the centre too.", "Densities of states are of both spins, and are converged to about 5%, except beside narrow peaks and in dips. Those at the Fermi level are averaged over about 0.1 eV, so beside a steep edge they take in its tail.", "The rest of the states lies in shells that aren't named, such as most elements' outer s, or in no orbital, as between the atoms. Most metals' empty p shells aren't projected on, so their neighbours' counts and shares take in part of that weight.", "The d shell of La is wide enough to take in part of the neighbours' states, so its weight in the filled states and at the Fermi level can be too high.", "The f shell of La is empty in the free atom, so its count is mixed in from other states, and its weight in the filled states and at the Fermi level depends much on the projection."], "structure": {"cell": {"a": 5.251, "b": 4.182, "c": 9.024, "beta": 90.77}, "sites": [["La", "2m", 0.2533, 0, 0.2477], ["Cu", "1b", 0, 0.5, 0], ["Cu", "1e", 0.5, 0.5, 0], ["Cu", "1f", 0, 0.5, 0.5], ["Cu", "2m", 0.2435, 0, 0.5839], ["Cu", "2m", 0.2502, 0, 0.9179], ["Al", "1h", 0.5, 0.5, 0.5], ["Al", "2n", 0.239, 0.5, 0.7563]], "relaxed_in": "r²SCAN", "starting_structure": "a calculated one from the Materials Project"}, "values": {"filled_shells": {"La 5d": {"electrons_per_atom": 2.6, "centre_eV": -2.33, "lower_mark_eV": -5.8, "upper_mark_eV": -0.3}, "La 4f": {"electrons_per_atom": 0.2, "centre_eV": -2.12, "lower_mark_eV": -4.4, "upper_mark_eV": -0.2}, "Cu 3d": {"electrons_per_atom": 9.7, "centre_eV": -3.21, "lower_mark_eV": -4.1, "upper_mark_eV": -2.3}, "Al 3p": {"electrons_per_atom": 2.6, "centre_eV": -3.07, "lower_mark_eV": -7.1, "upper_mark_eV": -0.5}}, "states_at_the_fermi_level_per_eV_per_atom": 0.45, "mean_states_per_eV_per_atom_in_ranges_from_the_fermi_level": {"−1.5 to 0 eV": 0.52, "−0.3 to 0 eV": 0.46, "0 to 0.3 eV": 0.44, "0 to 1.5 eV": 0.35}, "shares_at_the_fermi_level_percent": {"La 5d": 31, "Al 3p": 29, "Cu 3d": 15, "La 4f": 3, "the rest": 23}, "states_at_the_fermi_level_per_eV_per_atom_of_its_element": {"La 5d": 0.82, "La 4f": 0.089, "Cu 3d": 0.11, "Al 3p": 0.52}}, "ground_state": {"method": "r²SCAN", "program": "our DFT code", "energy_above_hull_meV_per_atom": 0, "magnetic_order": "none"}, "notes_on_the_results": {"notes": ["Within 1.5 eV of the Fermi level the density of states, per eV and atom and averaged over about 0.1 eV, is highest (0.61) at −0.65 eV. Within 1.5 eV of the Fermi level it is lowest (0.23) at +1.35 eV."]}, "run_times": {"this_property": ["Our DFT code, r²SCAN single point with density of states (12 atoms, 252 k-points, 1,664-point k-mesh for the density of states): 51 s on 16 vCPUs (AMD EPYC)."]}}